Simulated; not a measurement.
{"series": "ZnO with n Mg on cation sites, in a cell of 48 formula units, with the dopants confined to every second basal plane, stress-free", "what_changes": "the number n", "about": "These values are gathered from the members' own records, and the series may have further members that aren't given here. A pair of members is compared in the methods that have both. The methods disagree on it if two put it in opposite orders, each by more than any stated margin, and it's otherwise too close to tell if one is within that margin. Signs are counted likewise. A percentage is null where the mean size is within the margin. Agreement between methods doesn't show that they're right.", "quantities": [{"quantity": "the rock salt phase's energy over the wurtzite phase's, in meV per formula unit", "methods_and_checks": ["DFT, from structures that the learned potential PET-MAD proposed. Each semilocal functional has its own relaxations, and any other method is a single point on those of r²SCAN+rVV10. Rock salt's cations are always quasi-random. The nearest checks against measurements follow, for r²SCAN+rVV10. The dopant's share past which rock salt is lower than wurtzite, against where it first appears in films: 33% off on 4 values (mark 25%). This missed our marks. It's 49% against 35 to 40% in AlScN, 37% against 58% in ZnMgO, and 19% against 30% in AlCrN."], "members": [{"member": "n = 0 (Zn48O48)", "r²SCAN+rVV10": 151.7, "r²SCAN": 205.9, "PBEsol": 224.2, "LDA": 216.7, "HSE06": 263.4, "RPA@r²SCAN": 161.8}, {"member": "n = 12 (Zn36Mg12O48)", "r²SCAN+rVV10": 49.4, "r²SCAN": 100.0, "PBEsol": 110.2, "LDA": 91.6, "HSE06": 153.1}, {"member": "n = 24 (Zn24Mg24O48)", "r²SCAN+rVV10": -54.4, "r²SCAN": -7.3, "PBEsol": -3.8, "LDA": -33.7, "HSE06": 40.7}], "agreement": {"margin": 2.0, "all methods": {"on_each_member's_sign": {"agree": 2, "disagree": 1}, "on_each_pair's_order": {"agree": 3, "disagree": 0}}, "r²SCAN against r²SCAN+rVV10": {"on_each_member's_sign": {"agree": 3, "disagree": 0}, "on_each_pair's_order": {"agree": 3, "disagree": 0}, "mean_difference": 50.6, "mean_absolute_difference_as_percent_of_the_mean_size": 59.5, "mean_absolute_difference_in_changes_between_members_as_percent_of_their_mean_size": 3.4}, "PBEsol against r²SCAN+rVV10": {"on_each_member's_sign": {"agree": 3, "disagree": 0}, "on_each_pair's_order": {"agree": 3, "disagree": 0}, "mean_difference": 61.3, "mean_absolute_difference_as_percent_of_the_mean_size": 72.0, "mean_absolute_difference_in_changes_between_members_as_percent_of_their_mean_size": 10.6}, "LDA against r²SCAN+rVV10": {"on_each_member's_sign": {"agree": 3, "disagree": 0}, "on_each_pair's_order": {"agree": 3, "disagree": 0}, "mean_difference": 42.6, "mean_absolute_difference_as_percent_of_the_mean_size": 50.1, "mean_absolute_difference_in_changes_between_members_as_percent_of_their_mean_size": 21.5}, "HSE06 against r²SCAN+rVV10": {"on_each_member's_sign": {"agree": 2, "disagree": 1}, "on_each_pair's_order": {"agree": 3, "disagree": 0}, "mean_difference": 104.0, "mean_absolute_difference_as_percent_of_the_mean_size": 121.5, "mean_absolute_difference_in_changes_between_members_as_percent_of_their_mean_size": 8.1}}}, {"quantity": "the wurtzite phase's gap, in eV", "methods_and_checks": ["DFT, from structures that the learned potential PET-MAD proposed. Each semilocal functional has its own relaxations, and any other method is a single point on those of r²SCAN+rVV10. The gap counts a defect's level. The nearest checks against measurements follow. The HSE06 gap, against AlScN, AlBN, AlYN and ZnMgO films: 12% off on 13 values (mark 10%); the changes are 39% off; 7 of 8 go the right way. This missed our marks."], "members": [{"member": "n = 0 (Zn48O48)", "r²SCAN+rVV10": 1.21, "r²SCAN": 1.26, "PBEsol": 0.72, "LDA": 0.81, "HSE06": 2.57, "G₀W₀@r²SCAN": 3.09}, {"member": "n = 12 (Zn36Mg12O48)", "r²SCAN+rVV10": 1.76, "r²SCAN": 1.8, "PBEsol": 1.23, "LDA": 1.34, "HSE06": 3.08}, {"member": "n = 24 (Zn24Mg24O48)", "r²SCAN+rVV10": 2.29, "r²SCAN": 2.33, "PBEsol": 1.72, "LDA": 1.84, "HSE06": 3.57}], "agreement": {"margin": 0.03, "all methods": {"on_each_member's_sign": {"agree": 3, "disagree": 0}, "on_each_pair's_order": {"agree": 3, "disagree": 0}}, "r²SCAN against r²SCAN+rVV10": {"on_each_member's_sign": {"agree": 3, "disagree": 0}, "on_each_pair's_order": {"agree": 3, "disagree": 0}, "mean_difference": 0.0433, "mean_absolute_difference_as_percent_of_the_mean_size": 2.5, "mean_absolute_difference_in_changes_between_members_as_percent_of_their_mean_size": 0.9}, "PBEsol against r²SCAN+rVV10": {"on_each_member's_sign": {"agree": 3, "disagree": 0}, "on_each_pair's_order": {"agree": 3, "disagree": 0}, "mean_difference": -0.53, "mean_absolute_difference_as_percent_of_the_mean_size": 30.2, "mean_absolute_difference_in_changes_between_members_as_percent_of_their_mean_size": 7.4}, "LDA against r²SCAN+rVV10": {"on_each_member's_sign": {"agree": 3, "disagree": 0}, "on_each_pair's_order": {"agree": 3, "disagree": 0}, "mean_difference": -0.423, "mean_absolute_difference_as_percent_of_the_mean_size": 24.1, "mean_absolute_difference_in_changes_between_members_as_percent_of_their_mean_size": 4.6}, "HSE06 against r²SCAN+rVV10": {"on_each_member's_sign": {"agree": 3, "disagree": 0}, "on_each_pair's_order": {"agree": 3, "disagree": 0}, "mean_difference": 1.32, "mean_absolute_difference_as_percent_of_the_mean_size": 75.3, "mean_absolute_difference_in_changes_between_members_as_percent_of_their_mean_size": 7.4}}}, {"quantity": "the barrier to uniform reversal by the layered hexagonal structure, in meV per formula unit", "methods_and_checks": ["DFT, from structures that the learned potential PET-MAD proposed. Each semilocal functional has its own relaxations, and any other method is a single point on those of r²SCAN+rVV10. A barrier is its top over the starting state, so it leaves out the larger climb from any lower structure on the way. Barriers have no measured values. The nearest checks against measurements follow, for r²SCAN+rVV10. The steepest slope of a uniform reversal's energy against its polarisation, in stress-free cells, against alloy films' coercive fields: 4.0 times as large on 9 values (mark 50%). This missed our marks. In clamped AlScN it's 6 times. Films switch by nuclei and moving walls. That slope's relative changes, against those of coercive fields: the changes are 39% off; 12 of 14 go the right way. This met our marks."], "members": [{"member": "n = 0 (Zn48O48)", "r²SCAN+rVV10": 107.6, "r²SCAN": 118.8, "PBEsol": 121.7, "LDA": 124.4, "HSE06": 131.2, "RPA@r²SCAN": 106.7}, {"member": "n = 12 (Zn36Mg12O48)", "r²SCAN+rVV10": 65.1, "r²SCAN": 74.4, "PBEsol": 74.2, "LDA": 72.3, "HSE06": 85.5}, {"member": "n = 24 (Zn24Mg24O48)", "r²SCAN+rVV10": 33.2, "r²SCAN": 39.7, "PBEsol": 35.6, "LDA": 31.7, "HSE06": 48.2}], "agreement": {"margin": 2.0, "all methods": {"on_each_member's_sign": {"agree": 3, "disagree": 0}, "on_each_pair's_order": {"agree": 3, "disagree": 0}}, "r²SCAN against r²SCAN+rVV10": {"on_each_member's_sign": {"agree": 3, "disagree": 0}, "on_each_pair's_order": {"agree": 3, "disagree": 0}, "mean_difference": 9.0, "mean_absolute_difference_as_percent_of_the_mean_size": 13.1, "mean_absolute_difference_in_changes_between_members_as_percent_of_their_mean_size": 6.3}, "PBEsol against r²SCAN+rVV10": {"on_each_member's_sign": {"agree": 3, "disagree": 0}, "on_each_pair's_order": {"agree": 3, "disagree": 0}, "mean_difference": 8.53, "mean_absolute_difference_as_percent_of_the_mean_size": 12.4, "mean_absolute_difference_in_changes_between_members_as_percent_of_their_mean_size": 15.7}, "LDA against r²SCAN+rVV10": {"on_each_member's_sign": {"agree": 3, "disagree": 0}, "on_each_pair's_order": {"agree": 3, "disagree": 0}, "mean_difference": 7.5, "mean_absolute_difference_as_percent_of_the_mean_size": 12.4, "mean_absolute_difference_in_changes_between_members_as_percent_of_their_mean_size": 24.6}, "HSE06 against r²SCAN+rVV10": {"on_each_member's_sign": {"agree": 3, "disagree": 0}, "on_each_pair's_order": {"agree": 3, "disagree": 0}, "mean_difference": 19.7, "mean_absolute_difference_as_percent_of_the_mean_size": 28.7, "mean_absolute_difference_in_changes_between_members_as_percent_of_their_mean_size": 11.6}}}, {"quantity": "the barrier on the lowest free path found, in meV per formula unit", "methods_and_checks": ["DFT, from structures that the learned potential PET-MAD proposed. Each semilocal functional has its own relaxations, and any other method is a single point on those of r²SCAN+rVV10. A barrier is its top over the starting state, so it leaves out the larger climb from any lower structure on the way. On a free path the rows of atoms needn't reverse in step, so its barrier depends on the cell's size. The main method is r²SCAN+rVV10. The other methods have only the saddle that is highest in the main one. Barriers have no measured values. The nearest checks against measurements follow, for r²SCAN+rVV10. The steepest slope of a uniform reversal's energy against its polarisation, in stress-free cells, against alloy films' coercive fields: 4.0 times as large on 9 values (mark 50%). This missed our marks. In clamped AlScN it's 6 times. Films switch by nuclei and moving walls. That slope's relative changes, against those of coercive fields: the changes are 39% off; 12 of 14 go the right way. This met our marks."], "members": [{"member": "n = 0 (Zn48O48)", "r²SCAN+rVV10": 66.9, "r²SCAN": 61.9, "PBEsol": 59.8, "LDA": 67.2, "HSE06": 55.7}, {"member": "n = 12 (Zn36Mg12O48)", "r²SCAN+rVV10": 60.9, "r²SCAN": 56.4, "PBEsol": 54.4, "LDA": 60.8, "HSE06": 51.0}, {"member": "n = 24 (Zn24Mg24O48)", "note": "Its rows are in step at its top.", "r²SCAN+rVV10": 33.2, "r²SCAN": 39.6, "PBEsol": 35.5, "LDA": 31.7, "HSE06": 48.1}], "agreement": {"margin": 2.0, "all methods": {"on_each_member's_sign": {"agree": 3, "disagree": 0}, "on_each_pair's_order": {"agree": 3, "disagree": 0}}, "r²SCAN against r²SCAN+rVV10": {"on_each_member's_sign": {"agree": 3, "disagree": 0}, "on_each_pair's_order": {"agree": 3, "disagree": 0}, "mean_difference": -1.03, "mean_absolute_difference_as_percent_of_the_mean_size": 9.9, "mean_absolute_difference_in_changes_between_members_as_percent_of_their_mean_size": 33.8}, "PBEsol against r²SCAN+rVV10": {"on_each_member's_sign": {"agree": 3, "disagree": 0}, "on_each_pair's_order": {"agree": 3, "disagree": 0}, "mean_difference": -3.77, "mean_absolute_difference_as_percent_of_the_mean_size": 9.9, "mean_absolute_difference_in_changes_between_members_as_percent_of_their_mean_size": 27.9}, "LDA against r²SCAN+rVV10": {"on_each_member's_sign": {"agree": 3, "disagree": 0}, "on_each_pair's_order": {"agree": 3, "disagree": 0}, "mean_difference": -0.433, "mean_absolute_difference_as_percent_of_the_mean_size": 1.2, "mean_absolute_difference_in_changes_between_members_as_percent_of_their_mean_size": 5.3}, "HSE06 against r²SCAN+rVV10": {"on_each_member's_sign": {"agree": 3, "disagree": 0}, "on_each_pair's_order": {"agree": 3, "disagree": 0}, "mean_difference": -2.07, "mean_absolute_difference_as_percent_of_the_mean_size": 22.4, "mean_absolute_difference_in_changes_between_members_as_percent_of_their_mean_size": 77.4}}}, {"quantity": "the polarisation that reverses by the layered hexagonal structure, in μC/cm²", "methods_and_checks": ["DFT, from structures that the learned potential PET-MAD proposed. Each semilocal functional has its own relaxations, and any other method is a single point on those of r²SCAN+rVV10. The nearest checks against measurements follow, for r²SCAN+rVV10. The polarisation, against the remanent one of AlScN, AlBN, AlYN, AlGdN, GaScN and ZnMgO films: 7% off on 15 values (mark 10%); the changes are 37% off; 6 of 6 go the right way. This met our marks."], "members": [{"member": "n = 0 (Zn48O48)", "r²SCAN+rVV10": 85.4, "r²SCAN": 84.9, "PBEsol": 85.6, "LDA": 88.3}, {"member": "n = 12 (Zn36Mg12O48)", "r²SCAN+rVV10": 83.1, "r²SCAN": 82.7, "PBEsol": 83.1, "LDA": 85.4}, {"member": "n = 24 (Zn24Mg24O48)", "r²SCAN+rVV10": 79.6, "r²SCAN": 79.8, "PBEsol": 79.3, "LDA": 81.1}], "agreement": {"margin": 0.3, "all methods": {"on_each_member's_sign": {"agree": 3, "disagree": 0}, "on_each_pair's_order": {"agree": 3, "disagree": 0}}, "r²SCAN against r²SCAN+rVV10": {"on_each_member's_sign": {"agree": 3, "disagree": 0}, "on_each_pair's_order": {"agree": 3, "disagree": 0}, "mean_difference": -0.233, "mean_absolute_difference_as_percent_of_the_mean_size": 0.4, "mean_absolute_difference_in_changes_between_members_as_percent_of_their_mean_size": 12.1}, "PBEsol against r²SCAN+rVV10": {"on_each_member's_sign": {"agree": 3, "disagree": 0}, "on_each_pair's_order": {"agree": 3, "disagree": 0}, "mean_difference": -0.0333, "mean_absolute_difference_as_percent_of_the_mean_size": 0.2, "mean_absolute_difference_in_changes_between_members_as_percent_of_their_mean_size": 8.6}, "LDA against r²SCAN+rVV10": {"on_each_member's_sign": {"agree": 3, "disagree": 0}, "on_each_pair's_order": {"agree": 3, "disagree": 0}, "mean_difference": 2.23, "mean_absolute_difference_as_percent_of_the_mean_size": 2.7, "mean_absolute_difference_in_changes_between_members_as_percent_of_their_mean_size": 24.1}}}]}